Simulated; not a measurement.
{"formula": "RaTl2Po2", "space_group": "R-3m", "property": "spin–orbit splittings at the band edges", "method": {"name": "r²SCAN with spin–orbit coupling", "program": "dft", "known_error": "In our tests on 11 semiconductors with no atom heavier than tellurium, r²SCAN's split-off energies were typically 5% under the measured ones (in Carrier and Wei, arXiv:cond-mat/0403409), while its gaps are usually too narrow, and its spin splittings have had only one test against measurement (Sakano et al., arXiv:1205.3005)."}, "notes": ["The bands, and so the gap, were made self-consistent with spin–orbit coupling, with no atom moved.", "The crystal has an inversion, which with time reversal keeps every level twofold, so no band's spins are split.", "Coordinates of k are in the reciprocal axes of the conventional cell.", "The remaining notes are on the crystal's structure and ground state.", "Nearly all the compounds of Po and Ra from which the hull is built are copies of like elements' compounds, so a missing competing phase is likelier than usual.", "Without spin–orbit coupling, the gap in r²SCAN+rVV10 of a compound of Pb, Bi or Po can be far wider than the real one, as it is in PbTe and Bi₂Te₃.", "With spin–orbit coupling a gap in r²SCAN+rVV10 is usually too narrow, so it needn't be nearer the real one than the gap without."], "structure": {"cell": {"a": 5.021, "c": 28.35}, "sites": [["Ra", "3a", 0, 0, 0], ["Tl", "6c", 0, 0, 0.1981], ["Po", "6c", 0, 0, 0.4108]], "relaxed_in": "r²SCAN+rVV10", "starting_structure": "a guess, made by putting other elements into another crystal's structure, with its cell estimated from like compounds, by learned potentials and a fit to DFT's volumes"}, "values": {"r²SCAN_gap_without_the_coupling_eV": 1.53, "r²SCAN_gap_with_the_coupling_eV": 0.91, "valence_top_at": "Γ", "conduction_bottom_at": "near k = (0, 0.14, 1.15)", "valence_spin_splitting_meV": 0, "valence_spin_splitting_coefficient_α_eV_Å": 0, "conduction_spin_splitting_meV": 0, "conduction_spin_splitting_coefficient_α_eV_Å": 0}, "ground_state": {"method": "r²SCAN+rVV10", "program": "dft", "energy_above_hull_meV_per_atom": 12, "magnetic_order": "none"}, "notes_on_the_results": {"notes": ["Without the coupling, neither edge is a threefold level that lies clear of the other bands, so no split-off energy is given."]}, "run_times": {"this_property": ["r²SCAN single point, 2 runs (5 atoms): 7 s (49 k-points) and 20 s (242 k-points) on 4 vCPUs (Intel Xeon).", "r²SCAN single point with band energies, 3 runs (5 atoms, 49 k-points): from 10 s (bands at 22 k-points) to 13 s (bands at 30 k-points) on 4 vCPUs (Intel Xeon), summing to 36 s.", "r²SCAN+SOC single point with band energies (5 atoms, 49 k-points, with a search for the band edges over many further k-points): 92 s on 16 vCPUs (Intel Xeon).", "Together these used 29 vCPU-minutes."]}}